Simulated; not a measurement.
{"formula": "Mo2O4(P2O7)", "space_group": "Pnma", "property": "refractive index and optical absorption", "method": {"name": "r²SCAN by independent particles, moved to HSE06's gap, without excitons, local fields, phonons or spin–orbit coupling", "program": "dft", "known_error": "In our tests on 54 crystals with direct gaps over 1.2 eV, it missed the refractive index measured below the gap by 3% on average, while Abbe numbers were about a quarter too high, and absorption near the edge was often only half the measured."}, "notes": ["The onsets share the error of HSE06's gap. In our tests on 35 oxides of early transition metals to which it gave over 4 eV, HSE06's gap was always wider than the measured one, mostly an edge of absorption, by 1.0 eV on average.", "Coordinates of k are in the reciprocal axes of the conventional cell.", "The remaining notes are on the crystal's structure and ground state.", "A real form can lie above another if it is made at high pressure or temperature. DFT can also misrank two forms, as r²SCAN puts rutile above anatase, and hcp Co above bcc.", "In a wide-gap oxide of Ti, V, Nb, Ta, Mo or W, the gap in r²SCAN is typically 0 to 15% below the measured edge of absorption, by our tests."], "values": {"refractive_index_at_long_wavelengths": 1.87, "electronic_permittivity": 3.48, "refractive_index_at_589_nm": 1.91, "refractive_index_at_589_nm_by_polarisation": {"along a": 1.88, "along b": 1.85, "along c": 2.01}, "birefringence_at_long_wavelengths": 0.159, "birefringence_at_589_nm": 0.166, "abbe_number": 25, "onset_of_direct_absorption_at_1_per_μm_eV": 4.43, "onset_above_band_gap_eV": 0.21, "onset_of_direct_absorption_at_10_per_μm_eV": 4.69, "direct_absorption_at_589_nm_per_μm": 0, "efficiency_of_an_ideal_solar_cell_0.5_μm_thick_by_direct_absorption_percent": 0.0}, "structure": {"cell": {"a": 12.681, "b": 6.315, "c": 10.621}, "sites": [["Mo", "4c", -0.0005, 0.25, 0.2231], ["Mo", "4c", 0.2498, 0.25, 0.4778], ["P", "4c", 0.0306, 0.25, 0.6883], ["P", "4c", 0.3436, 0.25, 0.9861], ["O", "4c", 0.046, 0.25, 0.0758], ["O", "4c", 0.107, 0.25, 0.5806], ["O", "4c", 0.112, 0.25, 0.3145], ["O", "4c", 0.3299, 0.25, 0.6019], ["O", "4c", 0.3363, 0.25, 0.3516], ["O", "4c", 0.4101, 0.25, 0.1006], ["O", "4c", 0.414, 0.25, 0.8633], ["O", "8d", 0.037, 0.0547, 0.7719], ["O", "8d", 0.2265, 0.5558, 0.4703]], "relaxed_in": "r²SCAN", "starting_structure": "a measured one from the Crystallography Open Database"}, "ground_state": {"method": "r²SCAN", "program": "dft", "energy_above_hull_meV_per_atom": 17, "magnetic_order": "none"}, "notes_on_the_results": {"notes": ["Every transition is moved up by 1.14 eV, which makes the least direct gap 4.31 eV, as in HSE06. The band gap in HSE06 is 4.22 eV, and without phonons nothing is absorbed between the two.", "The transition across r²SCAN's least direct gap, at a point near k = (0, 0.47, 0), is forbidden or nearly so: its Kane energy 2|p|²/m is under 0.01 eV. The first transition at that point whose mean Kane energy is 1 eV or more lies 1.15 eV higher.", "Some polarisation reaches 1 per μm at 4.41 eV, and at 4.58 eV all of them do, a spread of 0.18 eV. By axis, it is first reached at 4.52 eV along a, 4.41 eV along b and 4.58 eV along c.", "Up to 11 eV, the mean ε₂, smoothed by 0.1 eV, has peaks of 5.1 at 6.6 eV, 2.4 at 9.0 eV and 2.8 at 10.3 eV.", "The remaining notes are on the crystal's structure and ground state.", "The crystal lies 17 meV per atom above another structure of this formula, one built by analogy with a form of W₂P₂O₁₁, in space group Pnma too but with its atoms arranged differently."]}, "run_times": {"this_property": ["HSE06 single point with band energies (60 atoms, 12 k-points, bands at 7 k-points): 73 s on 32 vCPUs (AMD EPYC).", "r²SCAN single point with independent-particle optics (60 atoms, 24 k-points, 12-point k-mesh for the optics, 428 bands, k·p interpolation between the k-points): 1.8 min on 16 vCPUs (AMD EPYC).", "r²SCAN single point with independent-particle optics (60 atoms, 24 k-points, 1 k-point for the optics, 134 empty bands): 45 s on 16 vCPUs (AMD EPYC).", "Together these used 79 vCPU-minutes."]}}